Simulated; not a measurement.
{"material": "SrZrO₃/LaAl₀.₅Lu₀.₅O₃ on LaAl₀.₅Lu₀.₅O₃(001)", "family": "junctions of perovskite oxides", "design": {"substrate": "LaAl0.5Lu0.5O3", "face": "001", "first": "SrZrO3", "second": "LaAl0.5Lu0.5O3"}, "junction": "SrZrO₃/LaAl₀.₅Lu₀.₅O₃ on LaAl₀.₅Lu₀.₅O₃(001)", "structure": "perovskite", "substrate": "LaAl₀.₅Lu₀.₅O₃", "face": "(001)", "method": {"program": "dft", "version": "0.2.0 for most permittivities and relaxations of superlattices", "settings": "PAW at 520 eV. Each layer is relaxed in r²SCAN as a strained bulk crystal. Its band edges are those of a dielectric-dependent hybrid, which is PBE0 with its share of exact exchange set once to the inverse of the layer's electronic permittivity in r²SCAN. r²SCAN adds the shifts from a finer k-mesh and from spin–orbit coupling. The potentials at the atoms of an r²SCAN superlattice line up the two layers, whose middles are held while the interfaces relax, and the barriers are the mean of its two interfaces'."}, "check_against_measurements": {"summary": "The barrier for holes was compared with five measured junctions (Schafranek et al., 2011; Treske et al., 2015; Baniecki et al., 2017; Kim et al., 2019; Hoffmann et al., 2026), which are too few for a verdict. Two of the five are photoemission values that their authors think 0.3 and 0.4 eV too small, and two more junctions were left out since laboratories disagree. Its mean error was 0.58 eV in a value, more than the measured values' mean size of 0.34 eV, and 0.43 eV in a change between two junctions, which beats predicting no change (0.73 eV) only through one of the five. Two barriers calculated as 1.1 eV were measured as 0.16 and 0.30 eV, and one calculated as −0.54 eV as 0.15 eV. HSE06, which hadn't been chosen beforehand, did better on the same five, with 0.37 eV in a value and 0.16 eV in a change. The barrier for electrons did worse than predicting no change, with a mean error of 1.2 eV on six junctions, whose values were derived from valence offsets and gaps, or from tunnelling fits that their authors call underestimates (Kim et al., 2017 and 2019; Cho et al., 2021). Alloys and the gaps are unchecked.", "properties": {"barrier for holes": {"bar": "missed, with too few cases, an error in a change of 0.43 eV, against a bar of 0.35 and 0.73 for predicting no change, and an error in a value of 0.58 eV, against a bar of 0.17", "least_change_taken_as_resolved": "0.75 eV"}}, "failed": {"barrier for electrons": "an error in a change of 0.83 eV, against a bar of 0.13 and 0.27 for predicting no change"}}, "warnings": "An alloy is one small ordered cell, the interfaces are undoped, and the atoms don't vibrate. Whether a layer could be grown, or would relax its strain, separate or take another structure, is untested. Each bulk layer keeps a centre of inversion, so a ferroelectric is calculated unpolarised. The superlattice's free planes can polarise. In five junctions with a titanate, barring their moves in the plane changed the r²SCAN line-up by up to 0.05 eV. Relaxed in the DFT code's r²SCAN, eleven alloys' lattice constants lay from 0.1% below to 0.8% above the interpolated ones, so an alloy's strains can be out by that much. Two B cations in equal amounts are in rock-salt order, whose gap may be far from a random alloy's. The layers share an AO plane at one interface and a BO₂ plane at the other, and the barriers are the mean of the two. Those planes leave no charge even where the cations' valences differ, so any electron gas is left out.", "definitions": "The barrier for electrons is the second layer's conduction edge less the first's, and that for holes is the first's valence edge less the second's. Of the four methods, the last is the result, and the only one that the check against measurements speaks of. The substrate only sets the lattice in the plane. Strain is positive under tension, against a lattice that in an alloy is interpolated linearly between calculated ones.", "barriers_from_the_first_layer_into_the_second_eV": {"r²SCAN": {"electrons": 1.06, "holes": -0.599}, "HSE06": {"electrons": 1.227, "holes": -0.486}, "dielectric-dependent hybrid": {"electrons": 1.207, "holes": -0.527}, "that hybrid with spin–orbit coupling": {"electrons": 1.226, "holes": -0.621}}, "calculated_alignment": "staggered (type II)", "layers": [{"material": "SrZrO₃", "is_an_ordered_model_of_an_alloy": false, "strains_along_the_cell_vectors_in_the_plane_percent": [-2.98, -2.98], "principal_strains_in_the_plane_percent": [-2.98, -2.98], "strain_along_the_growth_percent": 2.98, "mean_bonds_A": {"Zr–O": 2.08}, "mean_B_O_B_angles_degrees": {"in the plane": 150.7, "across the plane": 176.4}, "electronic_permittivity_r2scan": 4.27, "share_of_exact_exchange": 0.234, "orbitals_of_the_edges_r2scan": {"valence": {"O 2p": 0.988, "Zr 4p": 0.011}, "conduction": {"O 2p": 0.037, "Zr 4d": 0.96}}, "gap_eV": {"r²SCAN": 4.293, "HSE06": 5.345, "dielectric-dependent hybrid": 5.941, "that hybrid with spin–orbit coupling": 5.894}, "structure_before_relaxing_A": {"symbols": ["O", "O", "O", "O", "O", "O", "O", "O", "O", "O", "O", "O", "Zr", "Zr", "Zr", "Zr", "Sr", "Sr", "Sr", "Sr"], "cell": [[5.639, 0.0, 0.0], [0.0, 5.639, 0.0], [0.0, 0.0, 8.370394]], "positions": [[1.268775, 1.550725, -0.209245], [4.088275, 1.268775, 0.209245], [1.550725, 4.370225, -0.209245], [4.370225, 4.088275, 0.209245], [0.28197, 0.0, 2.092599], [2.53753, 2.8195, 2.092599], [1.550725, 1.268775, 4.394442], [4.370225, 1.550725, 3.975952], [1.268775, 4.088275, 4.394442], [4.088275, 4.370225, 3.975952], [-0.28197, 0.0, 6.277796], [3.10147, 2.8195, 6.277796], [0.0, 0.0, 0.0], [2.8195, 2.8195, 0.0], [0.0, 0.0, 4.185197], [2.8195, 2.8195, 4.185197], [2.8195, 0.0, 2.092599], [0.0, 2.8195, 2.092599], [2.8195, 0.0, 6.277796], [0.0, 2.8195, 6.277796]]}, "structure_after_relaxing_A": {"symbols": ["O", "O", "O", "O", "O", "O", "O", "O", "O", "O", "O", "O", "Zr", "Zr", "Zr", "Zr", "Sr", "Sr", "Sr", "Sr"], "cell": [[5.639, 0.0, 0.0], [0.0, 5.639, 0.0], [0.0, -0.010892, 8.465244]], "positions": [[1.041821, 1.766816, 8.423439], [3.861321, 1.041793, 0.041805], [1.777679, 4.586316, 8.423439], [4.597179, 3.861293, 0.041805], [0.067236, -0.002723, 2.116311], [2.752264, 2.816777, 2.116311], [1.777679, 1.036347, 4.274427], [4.597179, 1.772262, 4.190817], [1.041821, 3.855847, 4.274427], [3.861321, 4.591762, 4.190817], [5.571764, -0.008169, 6.348933], [2.886736, 2.811331, 6.348933], [0.0, -0.0, 0.0], [2.8195, 2.8195, -0.0], [-0.0, -0.005446, 4.232622], [2.8195, 2.814054, 4.232622], [2.803452, -0.002723, 2.116311], [0.016048, 2.816777, 2.116311], [2.835548, -0.008169, 6.348933], [-0.016048, 2.811331, 6.348933]]}}, {"material": "LaAl₀.₅Lu₀.₅O₃", "is_an_ordered_model_of_an_alloy": true, "strains_along_the_cell_vectors_in_the_plane_percent": [0.0, 0.0], "principal_strains_in_the_plane_percent": [0.0, 0.0], "strain_along_the_growth_percent": 0.48, "mean_bonds_A": {"Al–O": 1.932, "Lu–O": 2.178}, "warning": "The spin–orbit shift of a valence edge with Lu 4f in it is r²SCAN's, and is too large. In LaLuO₃ the DFT code gives 0.21 eV in r²SCAN, and 0.04 eV in the hybrid itself.", "mean_B_O_B_angles_degrees": {"in the plane": 153.1, "across the plane": 151.6}, "electronic_permittivity_r2scan": 4.41, "share_of_exact_exchange": 0.227, "orbitals_of_the_edges_r2scan": {"valence": {"O 2p": 0.799, "Lu 4f": 0.163, "La 5p": 0.017, "La 5d": 0.013}, "conduction": {"O 2s": 0.009, "O 2p": 0.01, "Lu 5d": 0.11, "La 5d": 0.158, "La 4f": 0.71}}, "gap_eV": {"r²SCAN": 4.754, "HSE06": 6.086, "dielectric-dependent hybrid": 6.621, "that hybrid with spin–orbit coupling": 6.499}, "structure_before_relaxing_A": {"symbols": ["O", "O", "O", "O", "O", "O", "O", "O", "O", "O", "O", "O", "Al", "Lu", "Lu", "Al", "La", "La", "La", "La"], "cell": [[5.639, 0.0, 0.0], [0.0, 5.639, 0.0], [0.0, 0.0, 7.974]], "positions": [[1.268775, 1.550725, -0.199369], [4.088275, 1.268775, 0.199369], [1.550725, 4.370225, -0.199369], [4.370225, 4.088275, 0.199369], [0.281923, 0.0, 1.9935], [2.537577, 2.8195, 1.9935], [1.268775, 1.550725, 4.186369], [4.088275, 1.268775, 3.787631], [1.550725, 4.370225, 4.186369], [4.370225, 4.088275, 3.787631], [-0.281923, 0.0, 5.9805], [3.101423, 2.8195, 5.9805], [0.0, 0.0, 0.0], [2.8195, 2.8195, 0.0], [0.0, 0.0, 3.987], [2.8195, 2.8195, 3.987], [2.8195, 0.0, 1.9935], [0.0, 2.8195, 1.9935], [2.8195, 0.0, 5.9805], [0.0, 2.8195, 5.9805]]}, "structure_after_relaxing_A": {"symbols": ["O", "O", "O", "O", "O", "O", "O", "O", "O", "O", "O", "O", "Al", "Lu", "Lu", "Al", "La", "La", "La", "La"], "cell": [[5.639, 0.0, 0.0], [0.0, 5.639, 0.0], [0.082983, 0.0, 8.012117]], "positions": [[1.183431, 1.541755, 7.634683], [4.129536, 1.122831, 0.372074], [1.592446, 4.516169, 7.640042], [4.538552, 4.097245, 0.377434], [0.51026, 0.115535, 1.875644], [2.350731, 2.935035, 2.130415], [1.351528, 1.696669, 4.378133], [3.96144, 1.277745, 3.628624], [1.760543, 4.361255, 4.383492], [4.370455, 3.942331, 3.633984], [5.211723, -0.115535, 6.136473], [3.371252, 2.703965, 5.881702], [0.0, -0.0, 0.0], [2.8195, 2.8195, -0.0], [0.041491, -0.0, 4.006058], [2.860991, 2.8195, 4.006058], [2.891941, -0.182514, 2.016633], [-0.03095, 2.636986, 1.989425], [2.830042, 0.182514, 5.995484], [0.113933, 3.002014, 6.022691]]}}], "superlattice": {"thicknesses_A": {"LaAl₀.₅Lu₀.₅O₃": 22.0, "SrZrO₃": 27.5}, "atoms_held": [1, 3, 6, 8, 11, 14, 17, 20, 23, 26, 29, 31, 34, 36, 39, 42, 45, 48, 51, 53, 56, 59, 63, 66, 70, 73, 76, 79, 82, 85, 89, 92, 95, 98, 102, 105, 108, 111, 115, 118], "structure_before_relaxing_A": {"symbols": ["O", "O", "O", "O", "O", "O", "O", "O", "O", "O", "O", "O", "O", "O", "O", "O", "O", "O", "O", "O", "O", "O", "O", "O", "O", "O", "O", "O", "O", "O", "O", "O", "O", "Al", "Al", "Al", "Lu", "Lu", "Lu", "Lu", "Lu", "Al", "Al", "Al", "La", "La", "La", "La", "La", "La", "La", "La", "La", "La", "La", "O", "O", "O", "O", "O", "O", "O", "O", "O", "O", "O", "O", "O", "O", "O", "O", "O", "O", "O", "O", "O", "O", "O", "O", "O", "O", "O", "O", "O", "O", "O", "O", "O", "O", "O", "O", "O", "O", "O", "Zr", "Zr", "Zr", "Zr", "Zr", "Zr", "Zr", "Zr", "Zr", "Zr", "Zr", "Zr", "Zr", "Sr", "Sr", "Sr", "Sr", "Sr", "Sr", "Sr", "Sr", "Sr", "Sr", "Sr", "Sr", "Sr"], "cell": [[5.639, 0.0, 0.0], [0.0, 5.639, 0.0], [0.228203, -0.035399, 49.545365]], "positions": [[1.328651, 1.506356, 49.167931], [1.183431, 1.541755, 7.634683], [1.266414, 1.541755, 15.6468], [4.212519, 1.122831, 8.384191], [4.295502, 1.122831, 16.396308], [1.737666, 4.48077, 49.17329], [1.592446, 4.516169, 7.640042], [1.675429, 4.516169, 15.652159], [4.621535, 4.097245, 8.389551], [4.704518, 4.097245, 16.401668], [0.51026, 0.115535, 1.875644], [0.593243, 0.115535, 9.887761], [0.676226, 0.115535, 17.899878], [2.350731, 2.935035, 2.130415], [2.433714, 2.935035, 10.142532], [2.516697, 2.935035, 18.154649], [1.351528, 1.696669, 4.378133], [1.434511, 1.696669, 12.39025], [1.517494, 1.696669, 20.402367], [3.96144, 1.277745, 3.628624], [4.044423, 1.277745, 11.640741], [4.127406, 1.277745, 19.652858], [1.760543, 4.361255, 4.383492], [1.843526, 4.361255, 12.395609], [1.926509, 4.361255, 20.407726], [4.370455, 3.942331, 3.633984], [4.453438, 3.942331, 11.646101], [4.536421, 3.942331, 19.658218], [5.211723, 5.523465, 6.136473], [5.294706, 5.523465, 14.14859], [3.371252, 2.703965, 5.881702], [3.454235, 2.703965, 13.893819], [3.537218, 2.703965, 21.905936], [0.0, 0.0, 0.0], [0.082983, 0.0, 8.012117], [0.165966, 0.0, 16.024234], [2.902483, 2.8195, 8.012117], [2.985466, 2.8195, 16.024234], [0.041491, 0.0, 4.006058], [0.124474, 0.0, 12.018175], [0.207457, 0.0, 20.030292], [2.860991, 2.8195, 4.006058], [2.943974, 2.8195, 12.018175], [3.026957, 2.8195, 20.030292], [2.891941, 5.456486, 2.016633], [2.974924, 5.456486, 10.02875], [3.057907, 5.456486, 18.040867], [5.60805, 2.636986, 1.989425], [0.052033, 2.636986, 10.001542], [0.135016, 2.636986, 18.013659], [2.830042, 0.182514, 5.995484], [2.913025, 0.182514, 14.007601], [0.113933, 3.002014, 6.022691], [0.196916, 3.002014, 14.034808], [0.279899, 3.002014, 22.046925], [1.270024, 1.774985, 24.107828], [1.270024, 1.764093, 32.573072], [1.270024, 1.753201, 41.038316], [4.089524, 1.03907, 24.191438], [4.089524, 1.028178, 32.656682], [4.089524, 1.017286, 41.121926], [3.861321, 1.041793, 0.041805], [2.005882, 4.594485, 24.107828], [2.005882, 4.583593, 32.573072], [2.005882, 4.572701, 41.038316], [4.825382, 3.85857, 24.191438], [4.825382, 3.847678, 32.656682], [4.825382, 3.836786, 41.121926], [4.597179, 3.861293, 0.041805], [0.295439, -0.005446, 26.265944], [0.295439, -0.016338, 34.731188], [0.295439, -0.02723, 43.196432], [2.980467, 2.814054, 26.265944], [2.980467, 2.803162, 34.731188], [2.980467, 2.79227, 43.196432], [2.005882, 1.033624, 28.42406], [2.005882, 1.022732, 36.889304], [2.005882, 1.01184, 45.354548], [4.825382, 1.769539, 28.34045], [4.825382, 1.758647, 36.805694], [4.825382, 1.747755, 45.270938], [1.270024, 3.853124, 28.42406], [1.270024, 3.842232, 36.889304], [1.270024, 3.83134, 45.354548], [4.089524, 4.589039, 28.34045], [4.089524, 4.578147, 36.805694], [4.089524, 4.567255, 45.270938], [0.160967, -0.0, 22.033322], [0.160967, -0.010892, 30.498566], [5.799967, -0.021784, 38.96381], [5.799967, -0.032676, 47.429054], [3.114939, 2.808608, 30.498566], [3.114939, 2.797716, 38.96381], [3.114939, 2.786824, 47.429054], [0.228203, -0.002723, 24.149633], [0.228203, -0.013615, 32.614877], [0.228203, -0.024507, 41.080121], [3.047703, 2.816777, 24.149633], [3.047703, 2.805885, 32.614877], [3.047703, 2.794993, 41.080121], [2.8195, 2.8195, 0.0], [0.228203, -0.008169, 28.382255], [0.228203, -0.019061, 36.847499], [0.228203, -0.029953, 45.312743], [3.047703, 2.811331, 28.382255], [3.047703, 2.800439, 36.847499], [3.047703, 2.789547, 45.312743], [3.031655, -0.005446, 26.265944], [3.031655, -0.016338, 34.731188], [3.031655, -0.02723, 43.196432], [0.244251, 2.814054, 26.265944], [0.244251, 2.803162, 34.731188], [0.244251, 2.79227, 43.196432], [3.063751, -0.0, 22.033322], [3.063751, -0.010892, 30.498566], [3.063751, -0.021784, 38.96381], [3.063751, -0.032676, 47.429054], [0.212155, 2.808608, 30.498566], [0.212155, 2.797716, 38.96381], [5.851155, 2.786824, 47.429054]]}, "structure_after_relaxing_A": {"symbols": ["O", "O", "O", "O", "O", "O", "O", "O", "O", "O", "O", "O", "O", "O", "O", "O", "O", "O", "O", "O", "O", "O", "O", "O", "O", "O", "O", "O", "O", "O", "O", "O", "O", "Al", "Al", "Al", "Lu", "Lu", "Lu", "Lu", "Lu", "Al", "Al", "Al", "La", "La", "La", "La", "La", "La", "La", "La", "La", "La", "La", "O", "O", "O", "O", "O", "O", "O", "O", "O", "O", "O", "O", "O", "O", "O", "O", "O", "O", "O", "O", "O", "O", "O", "O", "O", "O", "O", "O", "O", "O", "O", "O", "O", "O", "O", "O", "O", "O", "O", "Zr", "Zr", "Zr", "Zr", "Zr", "Zr", "Zr", "Zr", "Zr", "Zr", "Zr", "Zr", "Zr", "Sr", "Sr", "Sr", "Sr", "Sr", "Sr", "Sr", "Sr", "Sr", "Sr", "Sr", "Sr", "Sr"], "cell": [[5.639, 0.0, 0.0], [0.0, 5.639, 0.0], [0.228203, -0.035399, 49.545365]], "positions": [[1.506928, 1.397429, 49.299368], [1.183431, 1.541755, 7.634683], [1.262347, 1.548312, 15.639313], [4.212519, 1.122831, 8.384191], [4.292265, 1.122557, 16.403019], [1.681694, 4.310166, 49.316683], [1.592446, 4.516169, 7.640042], [1.675901, 4.521153, 15.649915], [4.621535, 4.097245, 8.389551], [4.705083, 4.102402, 16.410395], [0.439187, 0.065435, 1.845606], [0.593243, 0.115535, 9.887761], [0.675862, 0.122885, 17.890724], [2.411088, 2.895943, 2.037942], [2.433714, 2.935035, 10.142532], [2.52793, 2.917147, 18.140981], [1.327062, 1.724965, 4.316242], [1.434511, 1.696669, 12.39025], [1.497489, 1.703791, 20.378133], [3.928332, 1.255562, 3.594291], [4.044423, 1.277745, 11.640741], [4.140675, 1.318106, 19.698451], [1.783231, 4.378757, 4.304758], [1.843526, 4.361255, 12.395609], [1.864473, 4.304742, 20.352019], [4.387976, 3.914738, 3.586741], [4.453438, 3.942331, 11.646101], [4.509108, 3.950664, 19.701243], [5.211972, 5.51772, 6.113816], [5.294706, 5.523465, 14.14859], [3.361653, 2.702974, 5.858578], [3.454235, 2.703965, 13.893819], [3.464929, 2.763834, 22.037385], [0.045171, -0.027047, -0.074274], [0.082983, 0.0, 8.012117], [0.164817, 0.005687, 16.023726], [2.902483, 2.8195, 8.012117], [2.986228, 2.823324, 16.02527], [0.024642, 0.007549, 3.965313], [0.124474, 0.0, 12.018175], [0.220518, 0.002478, 20.009515], [2.873036, 2.818891, 3.96563], [2.943974, 2.8195, 12.018175], [2.990335, 2.82313, 20.027705], [2.857505, 5.488344, 1.932966], [2.974924, 5.456486, 10.02875], [3.059573, 5.470244, 18.065495], [5.61993, 2.687733, 1.90675], [0.052033, 2.636986, 10.001542], [0.13724, 2.653371, 18.025516], [2.822548, 0.182781, 5.968464], [2.913025, 0.182514, 14.007601], [0.114927, 3.003981, 6.002626], [0.196916, 3.002014, 14.034808], [0.246129, 2.992975, 21.959626], [1.303335, 1.751643, 23.82604], [1.270024, 1.764093, 32.573072], [1.266463, 1.759181, 41.035706], [4.099371, 1.057861, 24.383634], [4.089524, 1.028178, 32.656682], [4.094726, 1.024604, 41.157554], [4.213433, 1.251499, 0.260539], [1.955481, 4.543845, 23.948968], [2.005882, 4.583593, 32.573072], [2.010109, 4.576253, 41.037788], [4.841979, 3.850107, 24.349967], [4.825382, 3.847678, 32.656682], [4.818083, 3.844344, 41.161417], [4.387749, 4.172229, 0.275264], [0.451268, 0.037415, 26.275511], [0.295439, -0.016338, 34.731188], [0.368098, -0.03912, 43.245136], [2.831406, 2.825141, 26.25431], [2.980467, 2.803162, 34.731188], [2.913255, 2.77118, 43.224824], [2.016686, 1.01837, 28.487194], [2.005882, 1.022732, 36.889304], [1.98245, 1.044436, 45.515266], [4.806966, 1.7395, 28.29485], [4.825382, 1.758647, 36.805694], [4.836894, 1.753912, 45.238745], [1.26799, 3.841457, 28.475076], [1.270024, 3.842232, 36.889304], [1.305486, 3.860556, 45.498508], [4.12051, 4.553165, 28.277489], [4.089524, 4.578147, 36.805694], [4.087043, 4.574757, 45.229377], [-0.14466, -0.152721, 22.14314], [0.125173, -0.003367, 30.497787], [5.799967, -0.021784, 38.96381], [5.620948, -0.051654, 47.540248], [3.150068, 2.826734, 30.493408], [3.114939, 2.797716, 38.96381], [3.327742, 2.81098, 47.445444], [0.202415, 0.018942, 24.170524], [0.228203, -0.013615, 32.614877], [0.233626, -0.020079, 41.121693], [3.088273, 2.836298, 24.10994], [3.047703, 2.805885, 32.614877], [3.04381, 2.797907, 41.09061], [2.790579, 2.783661, -0.072655], [0.242261, -0.018047, 28.390026], [0.228203, -0.019061, 36.847499], [0.209082, -0.02985, 45.431129], [3.038025, 2.79683, 28.371972], [3.047703, 2.800439, 36.847499], [3.068162, 2.788207, 45.327679], [3.014503, -0.037143, 26.293716], [3.031655, -0.016338, 34.731188], [3.013171, -0.007011, 43.229583], [0.263916, 2.789559, 26.295566], [0.244251, 2.803162, 34.731188], [0.260793, 2.815431, 43.23128], [3.006746, 0.165576, 21.984733], [3.082366, -0.035406, 30.506892], [3.063751, -0.021784, 38.96381], [3.047492, -0.079378, 47.495166], [0.198152, 2.790528, 30.505398], [0.212155, 2.797716, 38.96381], [5.874536, 2.765722, 47.496332]]}}, "run_times": ["r²SCAN relaxation of a strained layer in the DFT code, 4 runs (20 atoms): 37 to 90 s each on 16 vCPUs (AMD EPYC).", "r²SCAN bands and permittivity of a strained layer in the DFT code, 2 runs (20 atoms): 64 to 160 s each on 16 vCPUs (AMD EPYC).", "r²SCAN, HSE06, dielectric-dependent hybrid and spin–orbit levels of a strained layer in the DFT code, 2 runs (20 atoms): 194 to 227 s each on 16 vCPUs (Intel Xeon).", "r²SCAN relaxation of the superlattice (120 atoms): 345 s on 16 vCPUs (Intel Xeon)."]}